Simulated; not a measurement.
{"formula": "SrAuGa", "space_group": "P6_3/mmc", "property": "Bader charges", "method": {"name": "r²SCAN, with Bader's analysis of the density", "program": "our DFT code", "known_error": "In our tests on over 100 crystals, our DFT code's and VASP's mean charges of an element differed by 0.01 e in the median, and by about 0.3 e at most, in perchlorates, where our DFT code's match a calculation with all the electrons."}, "notes": ["A Bader charge is not an oxidation state: in a salt it's usually smaller, and in an alloy it also counts how the atoms share the space.", "Our own script averages the atoms' charges, and gives any maximum of the density on a bond between two like atoms of a non-metal or metalloid to those atoms.", "Electrons between the atoms, as in an electride, count as an atom's unless the density has a maximum there.", "The values leave out spin–orbit coupling."], "structure": {"cell": {"a": 4.523, "c": 8.554}, "sites": [["Sr", "2a", 0, 0, 0], ["Au", "2c", "1/3", "2/3", 0.25], ["Ga", "2d", "1/3", "2/3", 0.75]], "relaxed_in": "r²SCAN", "starting_structure": "a calculated one from the Alexandria database"}, "values": {"mean_charges_e": {"Sr": 1.42, "Au": -1.33, "Ga": -0.09}, "mean_basin_volumes_Å3": {"Sr": 19.4, "Au": 33.2, "Ga": 23.1}}, "ground_state": {"method": "r²SCAN", "program": "our DFT code", "energy_above_hull_meV_per_atom": 27, "magnetic_order": "none"}, "notes_on_the_results": {"notes": ["The remaining notes are on the crystal's structure and ground state.", "The crystal lies 27 meV per atom above another structure of this formula, one from OQMD in space group Imm2."]}, "run_times": {"this_property": ["Our DFT code, r²SCAN single point with Bader charges (6 atoms, 726 k-points): 20 s on 4 vCPUs (Intel Xeon)."]}}